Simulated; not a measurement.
{"formula": "AgCuCdSnSe4", "space_group": "I-4", "property": "point defect", "of": {"defect": "interstitial H"}, "method": {"name": "HSE06 supercell at one k-point, with the atoms held where r²SCAN+rVV10 left them after a search in PBEsol, and corrected for its size", "program": "VASP 6.6.1, with our DFT code for the band gap and the permittivities, and pydefect 0.10.1 for the correction", "known_error": "Hydrogen's levels were 0.09 eV from measured ones on average in eight semiconductors; those tests had no host whose gap r²SCAN closes."}, "notes": ["Charges from +1 to −1 were calculated, in a supercell of 48 atoms whose images lie 11.0 Å apart. There, at one mean-value k-point, away from Γ, VASP relaxed eleven defect structures with PBEsol, and then, with r²SCAN+rVV10, the best at each charge that the defect held. A relaxation stops, often at its first step in the second functional, once it is predicted to gain under 4 meV more in the first or 8 meV in the second, and that gain is counted. One that runs out of steps may have up to 50 meV left. The size correction (after Kumagai and Oba) uses a static permittivity of 12.7 to 14.7 by axis, from our DFT code's perturbation theory with r²SCAN. That functional gives this crystal next to no gap, so the permittivity is a rough one, from a coarse k-mesh that avoids the points of high symmetry.", "A shallow level's depth isn't the hybrid's own, since the model takes its mass and permittivity from the study in r²SCAN.", "The values leave out spin–orbit coupling.", "The remaining notes are on the crystal's structure and ground state.", "r²SCAN+rVV10 puts Cu's and Ag's filled d levels too high, so such a compound's gap is typically 0.6 to 1.1 eV too narrow, and can close."], "caution": "Some of these results are doubtful; see the notes after them.", "values": {"host_band_gap_eV": 0.61, "stable_charges": [1, 0], "transition_levels": [{"charges": "+1/0", "above_valence_band_eV": 0.61, "below_conduction_band_eV": 0.0, "kind": "shallow donor"}]}, "structure": {"cell": {"a": 5.824, "c": 12.162}, "sites": [["Ag", "2a", 0, 0, 0], ["Cu", "2c", 0, 0.5, 0.25], ["Cd", "2b", 0, 0, 0.5], ["Sn", "2d", 0, 0.5, 0.75], ["Se", "8g", 0.2362, 0.2599, 0.1341]], "relaxed_in": "r²SCAN+rVV10", "starting_structure": "a calculated one from the Open Quantum Materials Database"}, "ground_state": {"method": "r²SCAN+rVV10", "program": "our DFT code", "energy_above_hull_meV_per_atom": 24, "magnetic_order": "none"}, "notes_on_the_results": {"notes": ["VASP then ran HSE06 on three of the defect's structures and on the perfect cell, with the atoms held. Those are the states that were stable in r²SCAN or might become so, and the hybrid hasn't tested any other charge. The valence-band top is the perfect cell's highest level, moved by r²SCAN's step from its k-point to the true top, and the gap of 0.6 eV is HSE06's by our DFT code.", "As the Fermi level rises through the gap, the defect's charge goes from +1 to 0. (+1/0) is shallow: no deeper state of its electron was found, and a hydrogen-like model with a calculated band mass of 0.071 free-electron masses binds it by under 0.01 eV. No negative state was found to be stable in the gap (though the crossing (+1/−1) lies only 0.24 eV inside the conduction band).", "Counting from the valence-band top, the study from r²SCAN+rVV10's energies, in the same gap, has (+1/0) shallow, under 0.01 eV from the conduction-band bottom by a hydrogen-like model.", "At a charge of +1, it has 1 Se at 1.54 Å.", "Only its likeliest places were calculated, so a lower one may have been missed. With so narrow a gap in r²SCAN the bands are far from parabolic, so the band mass is rough, and so is a shallow level's depth. Only the nearest neighbours are listed, so longer bonds may be left out.", "In r²SCAN+rVV10 the crystal's bands meet or nearly do, so its step to the valence-band top is rough."]}, "run_times": {"this_property": ["Our DFT code, r²SCAN single point, 2 runs (8 atoms): 13 s (4×4×4 k-mesh) and 39 s (432 k-points) on 4 vCPUs (AMD EPYC).", "Our DFT code, r²SCAN single point with band energies, 2 runs (8 atoms, 245 k-points): 19 s (bands at 150 k-points) and 34 s (bands at 542 k-points) on 16 vCPUs (AMD EPYC).", "Our DFT code, r²SCAN single point with band energies, 2 runs (8 atoms): 13 s (5×5×5 k-mesh, bands at 4 k-points) and 25 s (245 k-points, bands at 3 k-points) on 4 vCPUs (AMD EPYC).", "Our DFT code, HSE06 single point, 2 runs (8 atoms, 75 k-points): 51 to 62 s each on 16 vCPUs (AMD EPYC).", "Our DFT code, HSE06 single point with band energies (8 atoms, 75 k-points, bands at 3 k-points): 1.8 min on 16 vCPUs (AMD EPYC).", "Our DFT code, r²SCAN DFPT permittivity and Born charges with their ground state (8 atoms, 4×4×4 k-mesh): 3.4 min on 16 vCPUs (AMD EPYC).", "Our DFT code, r²SCAN DFPT Γ-point phonons with their ground state (8 atoms, 4×4×4 k-mesh): 12 min on 16 vCPUs (AMD EPYC).", "pydefect, finite-size charge corrections, 13 runs: 2 to 3 s each on 4 vCPUs (AMD EPYC), summing to 28 s.", "Its runs, timed or not, include those on the perfect crystal, and the semilocal search for the defect's structures."]}}